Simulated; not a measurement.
{"formula": "Tl2OsCl2F4", "space_group": "C2/m", "property": "band gap", "method": {"name": "HSE06, without phonons or spin–orbit coupling", "program": "dft", "known_error": "In our one test on a magnet of a 4d or 5d metal HSE06's gap was about 2 eV wider than the measured one, and in 44 magnetic insulators of 3d metals it missed by 0.7 eV on average."}, "notes": ["Whether the gap is direct is judged in the zone of the magnetic cell, which is 4 times as large as the crystal's primitive cell and folds its bands.", "Spin–orbit coupling, which is left out, may change this gap.", "The remaining notes are on the crystal's structure and ground state.", "The magnetic orders were compared without spin–orbit coupling, which is strong on Os, and can change which is lowest.", "r²SCAN can choose the wrong magnetic order, or give one to a crystal that really has none."], "caution": "The crystal's structure or ground state is in some doubt; see the notes after the results.", "values": {"band_gap_eV": 1.88, "gap_type": "indirect, but nearly direct", "least_direct_gap_eV": 1.9, "band_gap_with_spin_orbit_eV": null}, "structure": {"cell": {"a": 9.15, "b": 8.967, "c": 6.714, "beta": 132.69}, "sites": [["Tl", "4g", 0, 0.255, 0], ["Os", "2c", 0, 0, 0.5], ["Cl", "4h", 0, 0.2616, 0.5], ["F", "4i", 0.1172, 0, 0.3492], ["F", "4i", 0.2684, 0, 0.8694]], "relaxed_in": "r²SCAN", "starting_structure": "a calculated one from the Alexandria database"}, "ground_state": {"method": "r²SCAN", "program": "dft", "energy_above_hull_meV_per_atom": 21, "band_gap_eV": 0.64, "band_gap_with_spin_orbit_eV": 0.5, "magnetic_order": "antiferromagnetic"}, "notes_on_the_results": {"notes": ["HSE06 with spin–orbit coupling isn't set up here for magnets. The change that the coupling makes in r²SCAN would leave a gap of 1.73 eV, but what it does to this partly filled shell there needn't hold in HSE06.", "The remaining notes are on the crystal's structure and ground state.", "The crystal's relaxation began in space group I4/mmm with 9 atoms in the primitive cell, and didn't keep that symmetry.", "The ground state's band edges weren't searched for again with spin–orbit coupling, so its gap with that may be too wide."]}, "run_times": {"this_property": ["HSE06 single point with band energies (36 atoms, 12 k-points, bands at 7 k-points, spin-polarised): 2.4 min on 32 vCPUs (Intel Xeon)."]}}